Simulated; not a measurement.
{"material": "YSi on CdTe(001)", "family": "semiconductors under one contact", "design": {"semiconductor": "CdTe", "face": "(001)", "contact": "YSi"}, "name": "YSi on CdTe(001)", "semiconductor": "CdTe", "semiconductor_face": "(001)", "contact": "YSi", "contact_structure": "CrB type", "contact_space_group": "Cmcm", "spin": "none, so any magnetic order is left out", "terminating_element": null, "segregated_element": null, "method": "Periodic cells of alternating semiconductor and contact, each with two interfaces and its own orientation of the contact, which takes the strain. The learned potential PET-MAD chose each cell's endings and arrangement. Our DFT code then relaxed all but the semiconductor's middle in r²SCAN (PAW, 480 eV). A barrier joins r²SCAN's Fermi level to the bulk's HSE06 band edges through the electrostatic potential in that middle, with spin–orbit coupling in the valence edge. It and the interface energy are means of the cell's two interfaces. The interface energy is against the bulk semiconductor and the strained contact, whose strain energy is the learned potential's, at the chemical potentials given, which are in the middle of any range that is left free, and against the pure element for any added atoms. That with no reservoir has each cell at the potentials that favour it least, of those that the two crystals allow. A relaxation has settled once its forces are under 0.12 eV/Å and the next step promises under 0.03 eV, or once they are under 0.35 eV/Å and two steps have gained under 0.03 eV.", "check_against_measurements": {"summary": "The calculated electron barriers were compared with 84 published values, for cleanly laid metals and a few silicides on 16 semiconductors, and their difference between two semiconductors under one contact was 0.42 eV off (root mean square), or 0.38 eV without two partly finished cases. Diamond, SiC, GaN and ZnO were then set aside, as their barriers had been 0.6 to 1.2 eV off in separate checks of changing the contact, and on the other eleven it was 0.30 eV off, against 0.58 eV for predicting none, with barriers that were 0.16 eV too low on average, and nearly 0.4 eV on ZnS, ZnTe and CdTe. The difference between two contacts on one III–V crystal was worse than predicting none, and so was that between two nitrides or other such compounds on Si or Ge. On Ge, counting a later comparison, six of the seven contacts that were calculated under 0.35 eV measure 0.49 to 0.60. The ordered alloys, InAs, GaSb, AlSb, AlP, BP, BAs, BeTe, CdSe, the polar faces of CdS, compound contacts on any of these but Si and Ge, hole barriers, interface energies and the effect of changing the face are unchecked.", "properties": {"electron barrier": {"bar": "missed, with an error in a change of 0.42 eV, against a bar of 0.40 and 1.50 for predicting no change, once two partly finished cases are counted", "least_change_taken_as_resolved": "0.45 eV"}}, "failed": {"a barrier's change between two contacts on one III–V crystal": "an error in a change of 0.22 eV, against a bar of 0.40 and 0.17 for predicting no change", "a barrier's change between two nitrides or other such compounds on Si or Ge": "an error in a change of 0.36 eV, against a bar of 0.40 and 0.26 for predicting no change"}}, "notes": ["every interface is clean and at 0 K; the search lets the outer 3 to 4 Å of each crystal mix, which for a reactive metal can take up most or all of the contact, as that may be only 11 Å thick", "the search is short and can miss the lowest arrangement, and the barriers have no image lowering or band bending", "the k-mesh is shifted to leave out the zone's centre, so states at a band's very edge aren't sampled; a negative barrier means that the Fermi level lies in the band, and its size is rough", "VASP supplied the band edges' small steps from the k-mesh to the true extrema, and the spin–orbit shift"], "caution": "Some of these results are doubtful; see the notes after them.", "electron_barrier_eV": 0.27, "hole_barrier_eV": 0.97, "hse06_band_gap_eV": 1.24, "interface_energy_J_per_m2": -0.08, "interface_energy_with_no_reservoir_J_per_m2": 0.78, "values_are": "means over the cells", "cells_without_a_result": 0, "barrier_standard_error_eV": 0.37, "barrier_standard_error_is": "from the difference between a cell's two interfaces", "chemical_potentials_against_the_elements_eV": {"Cd": -0.57, "Te": -0.57, "Y": -0.92, "Si": -0.92}, "cells": [{"contact_face": "(021)", "contact_strains_percent": [2.0, 0.5], "area_angstrom2": 86.1, "formula": "Cd28Si24Te33Y31", "electron_barrier_eV": 0.27, "hole_barrier_eV": 0.97, "interface_energy_J_per_m2": -0.08, "rough_electron_barriers_at_the_semiconductors_upper_and_lower_faces_from_the_field_in_its_middle_eV": [-0.1, 0.64], "k_mesh": [4, 4, 1], "largest_force_eV_per_angstrom": 0.08, "relaxation_settled": true, "thickest_mixed_layer_angstrom": 0.6, "contact_atoms": 55, "contact_atoms_over_3.6_angstrom_from_the_semiconductors": 40, "structure_from_the_learned_potential": {"lattice_angstrom": [[9.278, 0.0, 0.0], [0.0, 9.278, 0.0], [3.151, 0.005, 39.867]], "species": ["Y", "Y", "Y", "Y", "Y", "Y", "Si", "Si", "Si", "Si", "Si", "Si", "Y", "Y", "Y", "Y", "Y", "Y", "Te", "Te", "Te", "Te", "Te", "Cd", "Cd", "Cd", "Cd", "Te", "Te", "Te", "Te", "Cd", "Cd", "Cd", "Cd", "Te", "Te", "Te", "Te", "Cd", "Cd", "Cd", "Cd", "Te", "Te", "Te", "Te", "Cd", "Cd", "Cd", "Cd", "Te", "Te", "Te", "Te", "Cd", "Cd", "Cd", "Cd", "Te", "Te", "Te", "Te", "Cd", "Cd", "Cd", "Cd", "Te", "Te", "Te", "Te", "Cd", "Cd", "Y", "Cd", "Cd", "Te", "Te", "Te", "Te", "Y", "Y", "Y", "Y", "Y", "Y", "Si", "Si", "Si", "Si", "Si", "Si", "Y", "Y", "Y", "Y", "Y", "Y", "Si", "Si", "Si", "Si", "Si", "Si", "Y", "Y", "Y", "Y", "Y", "Y", "Si", "Si", "Si", "Si", "Si", "Si"], "cartesian_positions_angstrom": [[3.772, 7.669, -17.046], [6.836, 4.585, -17.03], [0.697, 1.445, -17.026], [7.431, 8.253, -16.848], [1.27, 5.166, -16.838], [4.369, 2.064, -16.806], [3.997, 4.821, -15.734], [7.08, 1.688, -15.649], [0.904, 7.965, -15.666], [8.838, 3.399, -15.306], [2.678, 0.347, -15.199], [5.673, 6.514, -15.056], [8.471, 6.148, -14.135], [2.288, 2.995, -13.921], [5.379, 9.202, -13.824], [2.856, 6.82, -13.764], [5.996, 3.73, -13.662], [8.941, 0.664, -13.483], [9.027, 3.783, -12.351], [7.549, 7.673, -11.843], [3.654, 4.71, -11.843], [2.367, 0.105, -11.854], [6.338, 1.664, -11.568], [0.102, 8.981, -9.871], [5.558, 4.745, -9.66], [4.505, 0.32, -9.724], [8.287, 4.513, -9.58], [4.736, 7.174, -8.291], [9.192, 2.083, -8.292], [0.129, 6.76, -8.165], [4.513, 2.553, -8.054], [6.908, 2.283, -6.564], [7.041, 6.997, -6.58], [2.138, 2.316, -6.541], [2.478, 6.959, -6.562], [6.959, 4.639, -4.92], [6.959, 9.278, -4.92], [2.32, 4.639, -4.92], [2.32, 9.278, -4.92], [0.0, 0.0, -3.28], [0.0, 4.639, -3.28], [4.639, 0.0, -3.28], [4.639, 4.639, -3.28], [0.0, 2.32, -1.64], [0.0, 6.959, -1.64], [4.639, 2.32, -1.64], [4.639, 6.959, -1.64], [2.32, 6.959, 0.0], [2.32, 2.32, 0.0], [6.959, 6.959, 0.0], [6.959, 2.32, 0.0], [2.32, 9.278, 1.64], [2.32, 4.639, 1.64], [6.959, 9.278, 1.64], [6.959, 4.639, 1.64], [4.639, 4.639, 3.28], [4.639, 0.0, 3.28], [9.278, 4.639, 3.28], [9.278, 0.0, 3.28], [4.639, 6.959, 4.92], [4.639, 2.32, 4.92], [9.278, 6.959, 4.92], [9.278, 2.32, 4.92], [6.944, 2.395, 6.539], [6.967, 6.932, 6.559], [2.35, 2.568, 6.532], [2.326, 6.738, 6.53], [2.71, 9.275, 7.938], [1.9, 4.65, 8.349], [6.787, 0.018, 8.216], [6.992, 4.638, 8.288], [0.133, 0.411, 8.693], [4.433, 4.727, 9.368], [2.611, 0.021, 10.942], [7.506, 4.351, 11.174], [7.025, 9.152, 11.148], [0.36, 2.085, 11.171], [4.574, 7.048, 11.32], [4.486, 2.313, 11.483], [0.532, 7.232, 11.553], [2.154, 2.864, 13.566], [8.914, 0.347, 13.656], [5.28, 9.101, 13.638], [8.261, 5.974, 13.706], [2.736, 6.608, 13.736], [5.856, 3.556, 13.854], [2.405, 0.067, 14.734], [8.575, 3.13, 14.892], [5.482, 6.233, 14.978], [1.004, 4.84, 15.488], [7.191, 7.95, 15.539], [4.084, 1.755, 15.54], [3.723, 4.49, 16.641], [6.83, 1.396, 16.643], [0.65, 7.577, 16.648], [1.218, 1.971, 16.841], [4.308, 8.172, 16.857], [7.425, 5.058, 16.907], [7.072, 7.835, 18.014], [0.899, 4.725, 18.005], [3.96, 1.636, 18.005], [8.777, 0.251, 18.604], [2.589, 6.433, 18.61], [5.676, 3.337, 18.613], [5.321, 6.08, 19.76], [8.43, 2.979, 19.77], [2.229, 9.174, 19.754], [2.819, 3.57, 19.963], [5.91, 0.48, 19.938], [9.006, 6.66, 19.933], [8.646, 0.123, 21.076], [2.458, 6.316, 21.086], [5.561, 3.212, 21.08], [1.071, 1.808, 21.736], [4.162, 8.008, 21.686], [7.255, 4.916, 21.686]]}, "structure_relaxed_in_r2scan": {"lattice_angstrom": [[9.278, 0.0, 0.0], [0.0, 9.278, 0.0], [3.191, 0.042, 39.892]], "species": ["Y", "Y", "Y", "Y", "Y", "Y", "Si", "Si", "Si", "Si", "Si", "Si", "Y", "Y", "Y", "Y", "Y", "Y", "Te", "Te", "Te", "Te", "Te", "Cd", "Cd", "Cd", "Cd", "Te", "Te", "Te", "Te", "Cd", "Cd", "Cd", "Cd", "Te", "Te", "Te", "Te", "Cd", "Cd", "Cd", "Cd", "Te", "Te", "Te", "Te", "Cd", "Cd", "Cd", "Cd", "Te", "Te", "Te", "Te", "Cd", "Cd", "Cd", "Cd", "Te", "Te", "Te", "Te", "Cd", "Cd", "Cd", "Cd", "Te", "Te", "Te", "Te", "Cd", "Cd", "Y", "Cd", "Cd", "Te", "Te", "Te", "Te", "Y", "Y", "Y", "Y", "Y", "Y", "Si", "Si", "Si", "Si", "Si", "Si", "Y", "Y", "Y", "Y", "Y", "Y", "Si", "Si", "Si", "Si", "Si", "Si", "Y", "Y", "Y", "Y", "Y", "Y", "Si", "Si", "Si", "Si", "Si", "Si"], "cartesian_positions_angstrom": [[3.773, 7.675, -17.042], [6.843, 4.589, -17.037], [0.702, 1.448, -17.021], [7.43, 8.248, -16.855], [1.286, 5.171, -16.847], [4.381, 2.086, -16.808], [4.014, 4.837, -15.745], [7.096, 1.693, -15.644], [0.909, 7.948, -15.668], [8.858, 3.427, -15.321], [2.694, 0.366, -15.207], [5.694, 6.524, -15.059], [8.509, 6.122, -14.137], [2.292, 3.029, -13.941], [5.353, 9.225, -13.832], [2.868, 6.825, -13.754], [5.961, 3.754, -13.63], [8.964, 0.624, -13.471], [9.002, 3.701, -12.401], [7.502, 7.648, -11.878], [3.608, 4.693, -11.802], [2.356, 0.108, -11.837], [6.349, 1.64, -11.553], [0.048, 8.978, -9.905], [5.593, 4.799, -9.704], [4.526, 0.317, -9.725], [8.264, 4.47, -9.564], [4.718, 7.187, -8.267], [9.213, 2.063, -8.27], [0.148, 6.758, -8.184], [4.508, 2.574, -8.072], [6.9, 2.281, -6.588], [7.051, 6.995, -6.608], [2.164, 2.312, -6.545], [2.458, 6.965, -6.565], [6.959, 4.639, -4.92], [6.959, 9.278, -4.92], [2.32, 4.639, -4.92], [2.32, 9.278, -4.92], [0.0, 0.0, -3.28], [0.0, 4.639, -3.28], [4.639, 0.0, -3.28], [4.639, 4.639, -3.28], [0.0, 2.32, -1.64], [0.0, 6.959, -1.64], [4.639, 2.32, -1.64], [4.639, 6.959, -1.64], [2.32, 6.959, 0.0], [2.32, 2.32, 0.0], [6.959, 6.959, 0.0], [6.959, 2.32, 0.0], [2.32, 9.278, 1.64], [2.32, 4.639, 1.64], [6.959, 9.278, 1.64], [6.959, 4.639, 1.64], [4.639, 4.639, 3.28], [4.639, 0.0, 3.28], [9.278, 4.639, 3.28], [9.278, 0.0, 3.28], [4.639, 6.959, 4.92], [4.639, 2.32, 4.92], [9.278, 6.959, 4.92], [9.278, 2.32, 4.92], [6.94, 2.384, 6.557], [6.964, 6.941, 6.57], [2.344, 2.558, 6.534], [2.326, 6.735, 6.531], [2.679, 9.273, 7.909], [1.889, 4.646, 8.329], [6.744, 0.011, 8.225], [6.974, 4.638, 8.277], [0.097, 0.417, 8.709], [4.41, 4.712, 9.401], [2.594, 0.022, 10.923], [7.47, 4.359, 11.168], [7.058, 9.136, 11.208], [0.34, 2.071, 11.143], [4.563, 7.079, 11.248], [4.464, 2.325, 11.468], [0.545, 7.196, 11.556], [2.149, 2.845, 13.601], [8.91, 0.36, 13.702], [5.268, 9.058, 13.662], [8.236, 5.944, 13.719], [2.758, 6.581, 13.753], [5.866, 3.524, 13.855], [2.4, 0.038, 14.788], [8.574, 3.112, 14.892], [5.481, 6.215, 14.946], [1.002, 4.835, 15.501], [7.195, 7.927, 15.563], [4.079, 1.729, 15.543], [3.714, 4.47, 16.633], [6.822, 1.377, 16.646], [0.666, 7.58, 16.668], [1.223, 1.975, 16.853], [4.324, 8.153, 16.871], [7.434, 5.069, 16.919], [7.081, 7.828, 18.046], [0.906, 4.732, 18.031], [3.971, 1.63, 18.024], [8.792, 0.254, 18.629], [2.593, 6.434, 18.632], [5.687, 3.337, 18.618], [5.342, 6.095, 19.788], [8.448, 2.988, 19.793], [2.245, 9.187, 19.785], [2.848, 3.588, 19.948], [5.932, 0.497, 19.917], [9.029, 6.684, 19.924], [8.688, 0.157, 21.09], [2.497, 6.345, 21.088], [5.594, 3.237, 21.092], [1.104, 1.842, 21.757], [4.188, 8.034, 21.704], [7.293, 4.952, 21.694]]}}], "notes_on_the_results": {"notes": ["in cell 1 the two interfaces together are rich in the semiconductor's anions, as the search could choose among a face's endings and add atoms; a real contact with fewer to draw on could have another barrier", "at electron barriers under 0.12 eV the Fermi level is inside r²SCAN's own conduction band, whose electrons may hold the barrier up", "a negative interface energy may mean that the two crystals gain by reacting, or may come from where a free chemical potential was put in its range. The barrier is that of the arrangements found, and another search could give a different one", "the search could add or remove atoms at the chemical potentials given, as if from a reservoir, and the interface energy includes what that gained; had the two crystals been their only source, with pure elements left over, the same cells would give 0.78 J/m², or less if those elements reacted in turn", "the calculated gap is 0.2 to 0.4 eV narrower than the measured one"]}, "run_times": ["structure search with the learned potential PET-MAD (116 atoms): 568 s on 16 vCPUs (AMD EPYC).", "r²SCAN relaxation in our DFT code (116 atoms): 171 s on 16 vCPUs (AMD EPYC).", "r²SCAN single point in our DFT code (116 atoms): 1,034 s on 16 vCPUs (AMD EPYC)."]}